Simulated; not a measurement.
{"formula": "C18H14MnN8O4", "space_group": "P-1", "property": "orbital make-up of the electronic states", "method": {"name": "r²SCAN+rVV10, with Löwdin's projections of the states", "program": "our DFT code", "known_error": "In our tests on 61 crystals, our DFT code and VASP agreed within 0.05 eV on a centre and 1 point on a share nine times in ten, but another choice of orbitals often changes a share by 10 to 60% of itself, and typically moves a centre by 0.1 eV, or by 0.3 for an early metal's d and 0.7 for a metal's p."}, "notes": ["Our DFT code projects the states on free atoms' orbitals, made orthogonal by Löwdin's method, and our own script averages over energy, so counts and shares are approximate.", "A shell's centre is the mean energy of the middle 80% of its filled states, over all its element's atoms, and its marks are the means around their 10% and 90% points. Its count includes its share of the bonds, so a formally empty shell has one too.", "Energies are from the valence-band top, and states are counted down to −12 eV. A shell may have gaps between its marks, so its centre is a mean and needn't be a level. Weight in a distant band can pull a mark far out, and the centre too.", "The shares of the highest filled and the lowest empty state are means over any states that are degenerate with them. Those within 0.3 eV can differ, since a flatter band nearby can outweigh that state.", "The rest of the states lies in shells that aren't named, such as most elements' outer s, or in no orbital, as between the atoms. Most metals' empty p shells aren't projected on, so their neighbours' counts and shares take in part of that weight.", "The remaining notes are on the crystal's structure and ground state.", "Without a U, the gap in r²SCAN+rVV10 of a compound with moments on an open d shell can be several times too narrow.", "r²SCAN+rVV10 can choose the wrong magnetic order, or give one to a crystal that really has none."], "caution": "Some of these results are doubtful; see the notes after them.", "structure": {"cell": {"a": 8.066, "b": 8.013, "c": 9.123, "alpha": 85.81, "beta": 70.74, "gamma": 68.36}, "sites": [["Mn", "1a", 0, 0, 0], ["C", "2i", 0.0981, 0.4925, 0.6945], ["C", "2i", 0.1852, 0.5665, 0.0523], ["C", "2i", 0.2358, 0.3187, 0.2315], ["C", "2i", 0.2649, 0.5279, 0.5831], ["C", "2i", 0.2849, 0.3921, 0.0843], ["C", "2i", 0.2858, 0.0853, 0.4144], ["C", "2i", 0.36, 0.1656, 0.2791], ["C", "2i", 0.4433, 0.298, 0.9575], ["C", "2i", 0.4471, 0.9106, 0.8007], ["O", "2i", 0.055, 0.0254, 0.2135], ["O", "2i", 0.0699, 0.3894, 0.3402], ["N", "2i", 0.1076, 0.7086, 0.0169], ["N", "2i", 0.2215, 0.0205, 0.5255], ["N", "2i", 0.2863, 0.9756, 0.8656], ["N", "2i", 0.4297, 0.7717, 0.1521], ["H", "2i", 0.0408, 0.9879, 0.6914], ["H", "2i", 0.0805, 0.5235, 0.8141], ["H", "2i", 0.1091, 0.3542, 0.6809], ["H", "2i", 0.1766, 0.9369, 0.214], ["H", "2i", 0.2552, 0.6646, 0.6015], ["H", "2i", 0.2763, 0.5078, 0.4627], ["H", "2i", 0.3925, 0.4332, 0.6026]], "relaxed_in": "r²SCAN+rVV10", "starting_structure": "a measured one from the Crystallography Open Database"}, "values": {"filled_shells": {"Mn 3d": {"electrons_per_atom": 5.2, "centre_eV": -1.71, "lower_mark_eV": -5.5, "upper_mark_eV": -0.1}, "C 2p": {"electrons_per_atom": 2.5, "centre_eV": -6.09, "lower_mark_eV": -10.7, "upper_mark_eV": -2.8}, "O 2p": {"electrons_per_atom": 4.6, "centre_eV": -5.54, "lower_mark_eV": -9.0, "upper_mark_eV": -2.7}, "N 2p": {"electrons_per_atom": 3.6, "centre_eV": -4.68, "lower_mark_eV": -6.5, "upper_mark_eV": -2.3}, "H 1s": {"electrons_per_atom": 0.6, "centre_eV": -6.25, "lower_mark_eV": -10.1, "upper_mark_eV": -3.6}}, "shares_within_0.3_eV_of_the_valence_band_top_percent": {"Mn 3d": 68, "O 2p": 10, "N 2p": 8, "C 2p": 4, "the rest": 10}, "shares_within_0.3_eV_of_the_conduction_band_bottom_percent": {"C 2p": 49, "N 2p": 23, "Mn 3d": 16, "O 2p": 6, "H 1s": 1, "the rest": 6}, "shares_of_the_highest_filled_state_percent": {"Mn 3d": 66, "O 2p": 19, "N 2p": 5, "C 2p": 4, "the rest": 6}, "shares_of_the_lowest_empty_state_percent": {"C 2p": 55, "N 2p": 18, "Mn 3d": 14, "O 2p": 8, "H 1s": 1, "the rest": 4}, "other_spins_edge_below_the_valence_band_top_eV": 0.8, "other_spins_edge_above_the_conduction_band_bottom_eV": 0.24, "top_and_bottom_have_opposite_spins": true}, "ground_state": {"method": "r²SCAN+rVV10", "program": "our DFT code", "energy_above_hull_meV_per_atom": 344, "magnetic_order": "ferromagnetic", "kind_of_order_is_decided_in_this_method": false}, "notes_on_the_results": {"notes": ["What a shell has below the lowest energy that is counted, as in the 2s bands of N, O and F, is left out, so its count can be short. That limit may run through a band here, so the marks and centres of C 2p and H 1s may depend on it.", "The remaining notes are on the crystal's structure and ground state.", "Its volume ends 8% smaller than in the measured structure from which it began. The calculation leaves out thermal and zero-point expansion.", "The magnetic order is undecided, since the lowest states are too close to rank with confidence. The spins lie 8.0 Å or more apart and hardly couple, so they would be paramagnetic at all but the lowest temperatures.", "The gap depends on the order: in r²SCAN+rVV10 and on the same k-points, another state, with opposed spins and no net moment, has a gap that is 0.07 eV wider."]}, "run_times": {"this_property": ["Our DFT code, r²SCAN+rVV10 single point with density of states (45 atoms, 48 k-points, 448-point k-mesh for the density of states, spin-polarised): 4.5 min on 16 vCPUs (AMD EPYC)."]}}